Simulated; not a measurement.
{"formula": "Rh4SnSi3", "space_group": "Pm", "property": "relaxed structure and formation energy", "method": {"name": "r²SCAN", "program": "dft", "known_error": "On alloys and other crystals with few anions or none in our tests, it missed measured formation enthalpies by 0.05 eV per atom and volumes by 1.5% on average. Its competing phases and elements may have used any of our builds. Put on one zero, their energies agreed within 0.13 meV per atom in nine of ten, but about one magnetic run in fifty ended in another state."}, "notes": ["A learned potential took the relaxation's first steps, and DFT finished it. No distortion of lower symmetry was looked for, except any that an order of spins or orbitals brings, so the crystal may be unstable against one.", "The values with spin–orbit coupling rest on a further run, with no atom moved. All the others leave it out.", "The hull is built from a list of measured and predicted phases of these elements, in the same method. Most of those were relaxed by a learned potential and then loosely by DFT, which in a few left the potential's cell as it was.", "In our tests the cohesive energies of 22 transition metals missed by 0.4 eV per atom on average, and a compound carries its elements' errors in proportion.", "The states at the Fermi level are averaged over about 0.1 eV.", "A label such as Rh1 counts that element's sites, in the structure's order.", "The formation energy is relative to fcc Rh, grey Sn and diamond Si.", "Our list of phases has no other structure of this formula, so none was compared.", "r²SCAN puts grey tin, the reference for Sn, about 0.1 eV per atom too far below white tin, the metal (against the real difference in Mehl et al., arXiv:2010.07168). So a metal's formation energy can be about 0.1 eV too high for each Sn atom, as our fit to measured intermetallics also finds, with a wide scatter. That changes its energy above the hull only where elemental Sn is a competing phase."], "values": {"formation_energy_eV_per_atom": -0.68, "energy_above_hull_meV_per_atom": 95, "cohesive_energy_eV_per_atom": 5.56, "band_gap_eV": 0.0, "states_at_fermi_level_per_eV_per_atom": 0.45, "unenhanced_sommerfeld_coefficient_mJ_per_K2_per_mol_of_atoms": 1.05, "density_g_per_cm3": 8.51, "volume_Å3_per_atom": 14.99, "magnetic_order": "none", "formation_energy_with_spin_orbit_eV_per_atom": -0.676, "band_gap_with_spin_orbit_eV": 0.0, "states_at_fermi_level_with_spin_orbit_per_eV_per_atom": 0.45, "dimensions_of_bonding": 3, "is_polar": true, "nearest_neighbours_Å": {"Rh–Si": 2.38, "Rh–Sn": 2.6}, "neighbours": {"Rh1": "5 Si (2 at 2.44, 1 at 2.47 and 2 at 2.58 Å), 1 Sn at 2.63 Å and 4 Rh (1 at 2.79, 2 at 2.92 and 1 at 2.93 Å)", "Rh2": "5 Si (2 at 2.40, 1 at 2.42 and 2 at 2.52 Å), 1 Sn at 2.60 Å and 2 Rh at 2.79 and 2.93 Å", "Rh3": "4 Si (1 at 2.38, 2 at 2.45 and 1 at 2.91 Å), 2 Sn at 2.60 Å and 4 Rh (1 at 2.81, 2 at 2.92 and 1 at 3.04 Å)", "Rh4": "4 Si (2 at 2.41, 1 at 2.43 and 1 at 2.54 Å), 2 Sn at 2.68 Å and 2 Rh at 2.81 and 3.04 Å", "Sn": "6 Rh (3 at 2.60, 1 at 2.63 and 2 at 2.68 Å), 2 Si at 2.90 Å and 2 Sn at 3.25 Å", "Si1": "6 Rh at 2.41 to 2.47 Å and 2 Si at 2.78 Å", "Si2": "6 Rh (5 at 2.43 to 2.52 and 1 at 2.91 Å) and 2 Sn at 2.90 Å", "Si3": "6 Rh at 2.38 to 2.58 Å and 2 Si at 2.78 Å"}, "lowest_mixture_of_other_formulas": [{"formula": "RhSi", "space_group": "Pnma", "share_of_atoms": 0.5, "formation_energy_eV_per_atom": -0.846, "structure_is_from": "the Materials Project"}, {"formula": "Rh2SnSi", "space_group": "Pmmn", "share_of_atoms": 0.5, "formation_energy_eV_per_atom": -0.702, "structure_is_from": "OQMD"}], "energy_above_that_mixture_meV_per_atom": 95}, "structure": {"cell": {"a": 5.646, "b": 3.247, "c": 6.543, "beta": 91.1}, "sites": [["Rh", "1a", 0, 0, 0], ["Rh", "1a", 0.4891, 0, 0.0714], ["Rh", "1b", 0.0005, 0.5, 0.6289], ["Rh", "1b", 0.4766, 0.5, 0.5096], ["Sn", "1a", 0.8095, 0, 0.363], ["Si", "1a", 0.3047, 0, 0.7345], ["Si", "1b", 0.1999, 0.5, 0.2214], ["Si", "1b", 0.6803, 0.5, 0.8594]], "relaxed_in": "r²SCAN", "before_relaxation": {"source": "a calculated one from the Open Quantum Materials Database", "space_group": "Pm", "cell": {"a": 5.7, "b": 3.264, "c": 6.602, "beta": 91.13}, "sites": [["Rh", "1a", 0, 0, 0], ["Rh", "1a", 0.4893, 0, 0.073], ["Rh", "1b", 0.0026, 0.5, 0.6305], ["Rh", "1b", 0.4784, 0.5, 0.5112], ["Sn", "1a", 0.8107, 0, 0.3628], ["Si", "1a", 0.3046, 0, 0.736], ["Si", "1b", 0.2033, 0.5, 0.2235], ["Si", "1b", 0.6827, 0.5, 0.8603]]}}, "notes_on_the_results": {"notes": ["No lower state came from starting with parallel or opposed spins."]}, "run_times": {"relaxation_and_ground_state": ["The learned potential PET-MAD, first guess at the structure, which DFT may not use (8 atoms): 18 s on 4 vCPUs (AMD EPYC).", "r²SCAN single point, 9 runs (8 atoms): from 14 s (270 k-points, light settings) to 62 s (270 k-points, spin-polarised, light settings) on 4 vCPUs (Intel Xeon), summing to 5.1 min.", "r²SCAN single point, 3 runs: from 14 s (8 atoms, 720 k-points) to 38 s (16 atoms, 128 k-points, spin-polarised, light settings) on 16 vCPUs (Intel Xeon), summing to 83 s.", "r²SCAN relaxation, 2 runs (8 atoms): 16 s (320 k-points, 8 steps) and 37 s (720 k-points, 6 steps) on 16 vCPUs (Intel Xeon).", "r²SCAN single point with band energies (8 atoms, 360 k-points, bands at 475 k-points): 25 s on 16 vCPUs (Intel Xeon).", "r²SCAN single point with density of states (8 atoms, 180 k-points, 1,440-point k-mesh for the density of states): 18 s on 16 vCPUs (Intel Xeon).", "r²SCAN+SOC single point with density of states (8 atoms, 180 k-points, 1,440-point k-mesh for the density of states): 51 s on 16 vCPUs (Intel Xeon).", "Together these used 83 vCPU-minutes."]}}